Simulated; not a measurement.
{"formula": "MgB4", "space_group": "Pnma", "property": "core-level shift in X-ray photoemission", "of": {"line": "B 1s", "reference": "ZrB₂, in space group 191"}, "method": {"name": "r²SCAN without spin–orbit coupling, with a core electron taken out of one atom in a supercell of 80 atoms, and the valence electrons relaxed (ΔSCF). Our own script subtracts the reference crystal's result", "program": "VASP 6.6.1, with our DFT code and pydefect 0.10.1 for a charged supercell's images", "known_error": "In our tests on 31 lines of mostly covalent crystals with a gap and no oxygen or halogen, it missed the measured shifts by 0.3 eV on average, usually too high, and by about 0.9 in diamond, AlN and ZnS, while in ionic oxides most shifts were about 1 eV too high."}, "notes": ["The hole leaves the supercell charged. The screening part includes a correction of +0.22 eV for its periodic images, with the electrons' permittivity of 8.9 to 12.6 that our DFT code gives in r²SCAN.", "Counted from the valence band's top, as the known error's measurements of such crystals are too, a shift tells as much of that top as of the atom's charge. Counted from the Fermi level, as most spectra are, the line would lie higher by up to that top's real distance from the conduction band. The top is r²SCAN's, whose error differs between kinds of state, so a small shift between two crystals with unlike tops may be the functional's.", "The sites of B are numbered as the structure lists them, and a value without a site is the mean over its atoms.", "A positive shift is a higher binding energy than the reference's. The initial-state part is from the level's depth in the ground state, and the screening part is positive where the hole is screened less well than in the reference. Satellites, vibrations and surfaces are left out.", "The level's depth is from the crystal's own cell, and the screening part from two runs of the supercell with the same settings, with the hole and without. There the hole's atom is a species of its own, and the others may have softer PAW files.", "The reference was calculated at its measured structure."], "caution": "The crystal's structure or ground state is in some doubt; see the notes after the results.", "structure": {"cell": {"a": 5.483, "b": 4.38, "c": 7.398}, "sites": [["Mg", "4c", 0.043, 0.25, 0.1386], ["B", "4c", 0.0521, 0.25, 0.6478], ["B", "4c", 0.2214, 0.25, 0.8477], ["B", "8d", 0.1328, 0.0581, 0.4372]], "relaxed_in": "r²SCAN", "starting_structure": "a measured one from the Crystallography Open Database"}, "values": {"binding_energy_from_the_valence_band_top_eV": 188.18, "binding_energy_shift_eV": 0.28, "initial_state_part_eV": -0.12, "screening_part_eV": 0.4, "binding_energy_from_the_valence_band_top_by_site_eV": {"B1": 188.73, "B2": 187.66, "B3": 188.16}, "binding_energy_shift_by_site_eV": {"B1": 0.83, "B2": -0.24, "B3": 0.26}, "initial_state_part_by_site_eV": {"B1": 0.36, "B2": -0.59, "B3": -0.12}, "screening_part_by_site_eV": {"B1": 0.47, "B2": 0.34, "B3": 0.39}, "counted_from": "the valence band's top", "reference_counted_from": "the Fermi level"}, "ground_state": {"method": "r²SCAN", "program": "our DFT code", "energy_above_hull_meV_per_atom": 0, "magnetic_order": "none"}, "notes_on_the_results": {"notes": ["The remaining notes are on the crystal's structure and ground state.", "In r²SCAN, a gap as narrow as this crystal's is often half the real one, or less."]}, "run_times": {"this_property": ["Our DFT code, r²SCAN DFPT permittivity and Born charges with their ground state (20 atoms, 180 k-points, 1,568-point k-mesh for the field's response in a reduced basis): 2.2 min on 16 vCPUs (Intel Xeon).", "pydefect, image-charge correction: 2 s on 4 vCPUs (AMD EPYC).", "Its runs, timed or not, include those on its reference."]}}